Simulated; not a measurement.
{"film": "amorphous In–Ga–Zn oxide (In:Ga:Zn = 1:1:2)", "defect": "one added H", "method": "Plane-wave PAW DFT in VASP 6.6.1, with the potentials In_d, Ga_d_GW, Zn, O and H, at 450 eV, in a periodic amorphous cell of about 72 metal atoms, made self-consistent at the one k-point (¼, ¼, ¼). Each run begins with a rough one in PBEsol, which in a charged cell gives a BRMIX warning, as it starts from neutral atoms. Every run is a single point at a structure that r²SCAN relaxed in our DFT code, in a cell that a learned potential had quenched. A defect's structure is a minimum from a search about one site. It needn't be the lowest there, nor its charge the stable one. The cell has one defect for about 100 O, and a uniform background cancels any charge. Its O are matched to the perfect film's by the least movement, which also names any vacant site, and a distance from the defect is from the nearest of that site and its H. r²SCAN and LAK are meta-GGAs, and HSE06 is a screened hybrid. A shift is a core electron's binding energy, as XPS sees it, less its element's mean in the perfect cell. An initial-state shift has no hole, and is that of the depth of r²SCAN's 1s level, for the metals too. A shift with the hole comes from the cost in total energy of taking an electron from one atom's O 1s, In 3d, Ga 2p or Zn 2p shell and out of the cell, while the valence electrons relax, without spin, and the atoms and the other core electrons are held. That cost less the 1s level's depth is set against its mean over eight O, or two atoms of that metal, drawn at random from the perfect cell, and the difference is added to the initial-state shift. A defect's cell is aligned with the perfect one on the levels of the half of the atoms that lie furthest from the defect. The atoms described are any hydroxyl's O, the nearest metal to any H on metal and, where electrons are trapped, the nearby metal or pair of metals whose spheres gain most s electrons in r²SCAN. Beside an H, those must also match the metals that hold the electrons in our DFT code. If that leaves no O or no metal, the most changed one is added, which is that within 4 Å whose 1s level the defect moves most, up or down. In, Ga and Zn count as bonded to O within 2.65, 2.35 and 2.5 Å, and to H within 2.45, 2.2 and 2.25, and H to O within 1.3.", "film's_making": "The film is modelled by 8 cubic, periodic and stoichiometric cells of 162 atoms, with no surface and no hydrogen of their own. A learned potential cooled each from a melt, at 30 K/ps from 1,900 to 700 K, at no pressure. Most compositions were cooled more slowly, but those like this one then tend to crystallise. r²SCAN relaxed the cells to zero pressure, though a cube keeps a shear stress of about 1 GPa, and aged them: it put a vacancy (neutral, and +2) or a proton at each O, or a hydride beside each metal atom, relaxed, undid that and relaxed again, and kept any form that was over 0.04 eV lower with no O–O or metal–metal bond. A wider search can still find lower ones. A sputtered or ALD film isn't made so, and its structure may differ.", "known_errors": "An initial-state shift can have the wrong sign beside a defect: in our first 450 or so defects, r²SCAN's hole added 0.4 to 1.0 eV at a hydroxyl, and took 0.3 to 1.0 eV from a metal with trapped electrons, 0.2 ± 0.1 from a hydride's metal and 0.1 ± 0.2 from an O beside a vacancy. Beside a charged defect that was alone, with no free carriers, the shifts would be roughly 0.2 eV higher for each positive charge and lower for each negative one, which can be 100% of them, and that isn't added. The few drawn atoms leave the zero of the shifts with a hole unsure by about 0.04 eV, or 8% of a shift of 0.5 eV. In five defects' cells, a cutoff of 600 eV or four k-points moved r²SCAN's shifts by at most 0.01 eV, or 2% of their mean size. Between gases, such shifts were within about 5% of those of PySCF with all electrons, though each metal had only two or three gases. No larger cell was tried, and no second code has repeated a film.", "lab_check": "Against hydroxyls' measured O 1s shifts in eight crystalline hydroxides and oxyhydroxides, r²SCAN's were 14% (0.16 eV) off on average, mostly too small, which passes our bar of 25%. LAK's and HSE06's were 12% off. In amorphous InGaZnO₄, ZnGa₂O₄ and ZnAl₂O₄, seven separations of O 1s from a metal's line, less the same in that metal's own oxide, were 92% (0.23 eV) off in r²SCAN, which misses that bar, though the sources themselves scatter by 0.1 to 0.3 eV. The shifts of metal–metal bonds in GaSe and InSe had the right sign and were 33% too small, but are too few for a test. No shift at a vacancy or a hydride was checked.", "series": "XPS shifts: added H atoms in amorphous In–Ga–Zn oxide (In:Ga:Zn = 1:1:2)", "cell": {"name": "cell 7, site 108", "atoms_with_no_defect": "In18 Ga18 Zn36 O90", "side_Å": 12.91, "film's_density_g/cm³": 5.67}, "charge": "+1", "hydrogen_is": "a hydroxyl", "atoms_within_4_Å_of_the_defect_or_described_below,_by_their_numbers_in_this_cell,_xyz_in_Å": "H 162: 0.00 0.00 0.00; O 144: 0.84 0.11 -0.46; O 108: -2.38 0.40 -0.28; O 101: -0.89 -1.18 2.09; In 5: 1.06 2.08 -1.37; In 7: 2.73 0.39 0.61; O 84: -0.83 -1.48 -2.31; Zn 48: -0.01 -2.61 1.22; Zn 51: -0.23 0.39 2.88; Ga 35: -2.46 -0.76 -1.68; O 100: 1.90 0.49 2.61; O 147: 1.97 2.52 0.68; Zn 52: -2.29 2.32 -0.76; O 86: -0.69 3.20 -1.21; O 87: 1.89 -2.43 1.81; O 151: 3.17 1.25 -1.37; O 122: 0.44 1.53 -3.32; O 118: -0.45 2.32 2.83; In 11: 0.41 -0.51 -3.71; O 146: -0.85 -3.70 -0.14; Ga 26: -0.50 -3.27 -1.90; Zn 58: -3.53 1.05 1.18; Ga 21: -2.58 -1.64 2.55", "about_this_form": ["The perfect film here is a lower form of the cell, to which the search for this defect led, though the drawn atoms are the first form's."], "atoms": [{"line": "O 1s of atom 144", "is": "a hydroxyl's O", "neighbours_(and_how_many_O_each_metal_has)": "In at 2.18 Å (6 O), In at 2.19 Å (6 O); H at 0.970 Å", "from_the_defect_Å": 0.97, "in_the_perfect_film": "In at 2.09 Å (5 O), In at 2.11 Å (6 O), In at 2.18 Å (5 O)", "moved_from_there_Å": 0.76, "initial-state_shift_in_r²SCAN_eV": 0.31, "of_which_the_change_from_the_perfect_film_eV": 0.68, "shift_with_the_hole_eV": {"r²SCAN": 0.97, "LAK": 1.14, "HSE06": 1.0}}, {"line": "In 3d of atom 5", "is": "the most changed metal within 4 Å", "neighbours": "O at 2.08, 2.11, 2.17, 2.18, 2.26 and 2.28 Å; nearest metal In at 3.09 Å", "from_the_defect_Å": 2.71, "in_the_perfect_film": "O at 2.04, 2.09, 2.13, 2.14 and 2.16 Å; nearest metal In at 3.15 Å", "moved_from_there_Å": 0.22, "initial-state_shift_in_r²SCAN_eV": -0.31, "of_which_the_change_from_the_perfect_film_eV": -0.1, "shift_with_the_hole_eV": {"r²SCAN": -0.29, "LAK": -0.29, "HSE06": -0.28}}], "other_atoms_within_4_Å": {"columns": "the atom (and its neighbours), its distance from the defect in Å, its initial-state shift in r²SCAN, and the change in that from the perfect film, in eV", "rows": ["O 108 (GaZn2) 2.43 -0.18 0.09", "O 101 (GaZn2) 2.55 0.17 0.10", "In 7 (6 O) 2.82 0.08 -0.01", "O 84 (InGa2) 2.87 0.56 -0.07", "Zn 48 (4 O) 2.88 0.40 0.01", "Zn 51 (4 O) 2.92 0.07 0.08", "Ga 35 (4 O) 3.08 -0.10 0.01", "O 100 (In3Zn) 3.26 0.36 0.02", "O 147 (In4) 3.26 -0.43 -0.34", "Zn 52 (4 O) 3.35 -0.45 -0.04", "O 86 (InGaZn) 3.48 -0.07 -0.27", "O 87 (InGaZn) 3.57 0.28 0.05", "O 151 (In3Zn) 3.67 -0.29 -0.06", "O 122 (In2Ga) 3.68 -0.09 0.07", "O 118 (InGaZn2) 3.69 -0.30 0.00", "In 11 (5 O) 3.77 0.37 0.06", "O 146 (GaZn2) 3.80 0.44 -0.03", "Ga 26 (4 O) 3.81 0.06 -0.07", "Zn 58 (4 O) 3.87 0.08 -0.02", "Ga 21 (4 O) 3.98 -0.12 0.06"]}, "initial-state_shifts_in_r²SCAN_of_the_cell's_89_O_other_than_a_hydroxyl's": {"mean_change_from_the_perfect_film_of_the_11_within_4_Å_eV": -0.04, "greatest_eV": {"here": 0.77, "at_the_same_sites_in_the_perfect_film": 0.81}, "number_over_+0.8_eV": {"here": 0, "at_the_same_sites_in_the_perfect_film": 1}}, "rough_addition_to_the_shifts_beside_the_defect_if_it_were_alone,_with_no_background_or_free_carriers,_as_a_point_charge_in_the_film's_calculated_static_permittivity_eV": 0.22, "mean_seconds_for_one_hole_on_16_vCPUs,_with_the_last_two_starting_from_r²SCAN's_orbitals": {"the start in PBEsol": 374, "r²SCAN": 620, "LAK": 674, "HSE06": 3000}, "run_times": ["r²SCAN ground state, with core levels and field gradients, in VASP, 2 runs (162 to 163 atoms): 679 to 815 s each on 16 vCPUs (AMD EPYC).", "single points with a core hole in r²SCAN, then LAK, then HSE06, in VASP, 2 runs (163 atoms): 4,250 to 5,089 s each on 16 vCPUs (AMD EPYC).", "LAK ground state, with core levels and field gradients, in VASP (163 atoms): 820 s on 16 vCPUs (AMD EPYC).", "HSE06 ground state, with core levels and field gradients, in VASP (163 atoms): 2,794 s on 16 vCPUs (AMD EPYC)."]}